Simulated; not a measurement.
{"formula": "BaHf2O5", "space_group": "C2/m", "property": "refractive index and optical absorption", "method": {"name": "r²SCAN by independent particles, moved to HSE06's gap, without excitons, local fields, phonons or spin–orbit coupling", "program": "dft", "known_error": "In our tests on 54 crystals with direct gaps over 1.2 eV, it missed the refractive index measured below the gap by 3% on average, while Abbe numbers were about a quarter too high, and absorption near the edge was often only half the measured."}, "notes": ["Coordinates of k are in the reciprocal axes of the conventional cell.", "The remaining notes are on the crystal's structure and ground state.", "The gap in r²SCAN is typically 20 to 30% too narrow, by our tests."], "structure": {"cell": {"a": 18.239, "b": 4.098, "c": 9.808, "beta": 102.3}, "sites": [["Ba", "2a", 0, 0, 0], ["Ba", "4i", 0.1484, 0, 0.4995], ["Hf", "4i", 0.2919, 0, 0.1292], ["Hf", "4i", 0.3421, 0, 0.8177], ["Hf", "4i", 0.462, 0, 0.2918], ["O", "2d", 0, 0.5, 0.5], ["O", "4i", 0.0379, 0, 0.7226], ["O", "4i", 0.1765, 0, 0.1612], ["O", "4i", 0.2371, 0, 0.8993], ["O", "4i", 0.297, 0, 0.6213], ["O", "4i", 0.3501, 0, 0.3193], ["O", "4i", 0.3872, 0, 0.0605], ["O", "4i", 0.4489, 0, 0.8077]], "relaxed_in": "r²SCAN", "starting_structure": "a guess, made by putting other elements into another crystal's structure, and relaxing or resizing it with learned potentials"}, "values": {"refractive_index_at_long_wavelengths": 1.95, "electronic_permittivity": 3.78, "refractive_index_at_589_nm": 1.98, "refractive_index_at_589_nm_by_polarisation": {"at 4° from a": 1.97, "along b": 1.97, "nearly perpendicular to the ab plane": 1.99}, "birefringence_at_long_wavelengths": 0.014, "birefringence_at_589_nm": 0.015, "abbe_number": 45, "onset_of_direct_absorption_at_1_per_μm_eV": 5.8, "onset_above_band_gap_eV": 0.69, "onset_of_direct_absorption_at_10_per_μm_eV": 6.49, "direct_absorption_at_589_nm_per_μm": 0, "efficiency_of_an_ideal_solar_cell_0.5_μm_thick_by_direct_absorption_percent": 0.0}, "ground_state": {"method": "r²SCAN", "program": "dft", "energy_above_hull_meV_per_atom": 93, "magnetic_order": "none"}, "notes_on_the_results": {"notes": ["Every transition is moved up by 1.08 eV, which makes the least direct gap 5.47 eV, as in HSE06. The band gap in HSE06 is 5.11 eV, and without phonons nothing is absorbed between the two.", "The transition across r²SCAN's least direct gap, at the zone-boundary point k = (1, 0, −0.5), is weak: its Kane energy 2|p|²/m is 0.05 eV, as a mean over polarisations. The first transition at that point whose mean Kane energy is 1 eV or more lies 1.24 eV higher.", "Direct absorption that is under 1 per μm, but can still matter in a thick piece, begins at the least direct gap of 5.47 eV.", "Some polarisation reaches 1 per μm at 5.68 eV, and at 6.17 eV all of them do, a spread of 0.49 eV. The first polarisation lies along b and the last at 44° from a, 90° apart.", "Up to 12 eV, the mean ε₂, smoothed, has a peak of 5.5 at 8.0 eV.", "The onsets share the error of HSE06's gap. In our tests on crystals other than halides to which it gave 4 to 6 eV, HSE06 missed 14 measured band gaps by 0.4 eV on average, nearly always too narrow, and 28 edges of absorption by as much, either way."]}, "run_times": {"this_property": ["HSE06 single point with band energies (24 atoms, 25 k-points, bands at 5 k-points): 45 s on 16 vCPUs (AMD EPYC).", "r²SCAN single point with independent-particle optics (24 atoms, 60 k-points, 121 empty bands): 18 min on 4 vCPUs (AMD EPYC).", "r²SCAN single point with independent-particle optics (24 atoms, 60 k-points, 1 k-point for the optics, 88 empty bands): 19 s on 16 vCPUs (AMD EPYC).", "Together these used 90 vCPU-minutes."]}}